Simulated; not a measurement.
{"formula": "Tl2LaCeS4", "space_group": "P2/m", "property": "magnetic ordering temperature, exchange couplings and magnons", "method": {"name": "r²SCAN+rVV10 fit to collinear orders' energies, with a classical Monte Carlo", "program": "The DFT code and UppASD 6.0.2", "known_error": "Our tests had too few crystals with such spins to give its error."}, "notes": ["These values belong to the calculated collinear order, which may well not be the real one, and another order would have others.", "The couplings are from the energies of collinear orders, with the relaxed crystal held. 16 runs were made, in cells of up to 32 atoms. The k-meshes have 20 to 48 points.", "The Curie–Weiss temperature is much rougher than an ordering temperature, and can have the wrong sign where couplings compete.", "With the same couplings, quantum spins S would have mean-field and Curie–Weiss temperatures (S + 1)/S times as large as these classical ones.", "The remaining notes are on the crystal's structure and ground state.", "r²SCAN leaves the 4f electron of trivalent Ce at the Fermi level, which can make an insulator a metal. A partly filled 4f shell has several states in r²SCAN, and a calculation can end in one that is up to 0.1 eV per atom above the lowest.", "r²SCAN+rVV10 can choose the wrong magnetic order, or give one to a crystal that really has none."], "caution": "Some of these results are doubtful; see the notes after them.", "values": {"curie_temperature_K": null}, "structure": {"cell": {"a": 7.32, "b": 4.226, "c": 7.761, "beta": 108.33}, "sites": [["Tl", "1a", 0, 0, 0], ["Tl", "1e", 0.5, 0.5, 0], ["La", "1f", 0, 0.5, 0.5], ["Ce", "1g", 0.5, 0, 0.5], ["S", "2m", 0.2387, 0, 0.7079], ["S", "2n", 0.267, 0.5, 0.293]], "relaxed_in": "r²SCAN+rVV10", "starting_structure": "a calculated one from the Alexandria database"}, "ground_state": {"method": "r²SCAN+rVV10", "program": "dft", "energy_above_hull_meV_per_atom": 5, "magnetic_order": "ferromagnetic", "kind_of_order_is_decided_in_this_method": false}, "notes_on_the_results": {"notes": ["The fit is too poor for any of the figures below to be given as a value. Such a misfit comes from couplings of more than two spins, from orbitals that are filled differently in different orders, or from longer couplings than could be fitted.", "They are fitted to E = −Σ J e·e over pairs of unit vectors, so a positive J favours parallel spins. There are 5 couplings, out to 8.5 Å, which take in those of longer bonds. Of the couplings, 3 are too small to tell from none, and taken as none. The fit misses the energies by 0.04 meV per spin, where those energies span 0.24 meV per spin. The spins are Ce 1.0 μB, by the orders' net moments. Spin–orbit coupling is left out, and the functional describes the f moments of Ce badly, so what follows may be far from the truth.", "The chief couplings in meV, each with the first atom's number of such neighbours: Ce–Ce −0.03 (2 at 4.23 Å), +0.08 (2 at 7.32 Å).", "All of one atom's couplings add up to: Ce +0.09 meV.", "Cooled in UppASD, the model ends in a spiral or canted state, 0.07 meV per spin below this order. That gain is 59.8% of the cooled state's energy. In that state the Ce–Ce pairs at 4.23 Å that are parallel in this order have a mean cosine of −1.00. The gain is under twice what the fit misses its own energies by, so it doesn't show which state is really lower.", "In a classical Monte Carlo (UppASD) the cooled state orders at 0.33 K, against 0.84 K in mean field. That state isn't the collinear order that was calculated. In one direction its order has next to no stiffness, since its layers or chains are hardly coupled or since couplings cancel, and a lone layer or chain of such spins never quite orders. So the Monte Carlo's figure is only an estimate: the temperature at which the order spreads across the finite sample that was simulated, or across one of its layers. Whether and where the real crystal orders would depend on its anisotropy and on quantum fluctuations, which are left out. The Curie–Weiss temperature is +0.34 K for these classical spins.", "The remaining notes are on the crystal's structure and ground state.", "The magnetic order is undecided, since the lowest states are too close to rank with confidence.", "Beside the open 4f shell of trivalent Ce, the gap in r²SCAN+rVV10 usually opens at the 4f levels, and one of this size was typically a third of HSE06's in our tests."]}, "run_times": {"this_property": ["r²SCAN+rVV10 single point, 16 runs (spin-polarised): from 52 s (16 atoms, 40 k-points) to 3.7 min (32 atoms, 24 k-points) on 16 vCPUs (Intel Xeon), summing to 25 min.", "UppASD, classical Heisenberg Monte Carlo temperature scan with the model's ground state (1 spin and 2 couplings per cell, supercells of some thousands of spins): 61 s on 16 vCPUs (AMD EPYC).", "Together these used 6.8 vCPU-hours."]}}